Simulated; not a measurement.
{"material": "amorphous Si₄O₅N₂", "defect": "interstitial H", "method": "These results are calculated by density functional theory, in the hybrid HSE06 unless a key names another functional. The film is modelled by 6 periodic cells, with no surface, which were chosen from 32 for a low energy, a wide gap and few dangling bonds. First learned NEP potentials quenched them from the melt at about 4 K/ps and a chosen density, with springs against gas molecules, and the learned PET-MAD-S 1.6 annealed those. r²SCAN then aged each by keeping whichever of over 100 local disturbances lowered it, and r²SCAN+rVV10 relaxed it to zero stress. Plain r²SCAN then relaxed its atoms once more. Each site is a random hollow of a cell. The film only relaxes about the defect, and isn't melted or annealed with it, so an impurity that was there during growth may be bonded otherwise. The search can move the defect by a bond or more, and to another place at each charge. Our plane-wave PAW DFT code relaxed each charge at fixed volume and spin, first in r²SCAN (500 eV) from distorted starts and from the neighbouring charges' structures, and then in HSE06 (450 eV) from the best of those, at the k-point (¼, ¼, ¼), with Γ too for the band edges. Spin–orbit coupling and zero-point motion are left out. Charged cells have Kumagai and Oba's correction, and vertical levels that of Gake et al., both in our own code, with the film's dielectric constants from perturbation theory in r²SCAN, at Γ in one to three of its cells.", "known_error": "In our tests, mostly on vacancies, H and main-group guests in oxides and nitrides, a site's thermodynamic level in HSE06 moved by 0.05 eV in VASP at the same structures (root mean square), by 0.2 in a cell four times as large, and by 0.2 with 60% more starts, which moved a mean of six sites by 0.1. Most hardly moved, and a few by 1 eV or more. Those starts moved HSE06's vertical levels by 0.4 eV, and formation energies in both HSE06 and r²SCAN by 0.2, apart from two sites in Si₃N₄. Where we compared them, HSE06's gaps of such cells lay from about 1.5 eV under measured ones (SiO₂ and AlN) to about 1 over (Nb₂O₅), so whether a level near an edge is in a real film's gap isn't settled.", "check_against_measurements": "We found no measured level of an identified defect in an amorphous nitride. In HSE06, eleven vertical levels in amorphous oxides were 0.9 eV from measured absorption, photoemission and detrapping energies (root mean square), which misses our bar of 0.6, though an absorption also has the attraction that these leave out. The error in a change was 1.2 eV, against 2.1 for predicting none. HSE06's thermodynamic levels in two silicate glasses failed against redox potentials in melts: under 80% of pairs were in order, and changes were worse than predicting none. A melt compensates each charge and these cells don't, and the errors follow the defect's charge, by about 1 eV for each unit.", "warnings": ["Some of these results are doubtful; see the notes after them."], "definitions": "A level is the Fermi level at which two relaxed charges are equal in energy, whatever barrier lies between them. A vertical level keeps the atoms of its first charge, and has no attraction between electron and hole. Each method's edges are its own highest filled and lowest empty levels of the same cell with nothing added. They can be tail states, and they and the film's own traps can lie on the miscoordinated atoms that a fast quench leaves. U is the level at which a charge gains an electron less that at which it loses one. It is given only at sites where every carrier is on or beside the defect, so its mean needn't be the difference of the mean levels. A carrier counts as spread if under about half of it lies in a sphere of 15 atoms' volume. So small a cell can't hold a shallow, hydrogen-like state. A state with no unpaired electron is spin-restricted. Each method has its own state of each charge, which is the lowest that it found, except that one with a spread carrier has to be 0.7 eV lower to count, and one with a carrier trapped elsewhere 0.5 eV. Charges that weren't tried can be lower, as the film itself can trap further carriers. A bond is any contact within 0.45 Å of the covalent radii's sum that no third atom bridges at over 80°. Formation energies have the Fermi level at the method's own valence edge, and exchange atoms with H₂ molecules. They leave out what the glass itself gained, where undoing the defect shows a gain. An atom's spin or share is that in its Voronoi cell.", "charges_tried": ["+1", "0", "−1"], "site": "4 of 6", "place_angstrom": [3.0, 7.65, 6.58], "the_host_cells_atoms_by_number_of_bonds_in_r2scan": {"N": {"3": 20}, "O": {"2": 50}, "Si": {"4": 40}}, "structure_before_relaxing_made_from_the_r2scan_host": {"lattice_angstrom": [[11.634, 0.081, 0.13], [0.072, 10.887, 0.218], [0.131, 0.229, 11.407]], "positions_angstrom": {"N1": [5.5, 7.4, 11.11], "N2": [5.78, 10.94, 4.86], "N3": [0.69, 7.97, 0.64], "N4": [2.12, 9.98, 9.23], "N5": [9.8, 7.62, 12.07], "N6": [10.91, 5.09, 2.33], "N7": [3.94, 0.5, 9.6], "N8": [4.57, 8.75, 9.26], "N9": [9.28, 4.69, 0.34], "N10": [4.95, 4.87, 10.03], "N11": [6.13, 4.45, 7.3], "N12": [11.59, 7.49, 3.46], "N13": [0.51, 0.34, 4.69], "N14": [11.84, 6.14, 11.01], "N15": [1.89, 5.86, 1.93], "N16": [-0.2, 3.01, 0.3], "N17": [7.74, 4.02, 9.64], "N18": [2.92, 6.78, 10.64], "N19": [6.68, 0.52, 10.71], "N20": [10.61, 3.16, 5.19], "O21": [3.92, 6.02, 3.93], "O22": [7.98, 4.08, 4.97], "O23": [8.92, 4.46, 7.3], "O24": [6.73, 4.95, 0.52], "O25": [9.63, 2.28, 8.35], "O26": [8.79, 9.92, 0.2], "O27": [10.57, 6.12, 5.68], "O28": [1.85, 9.17, 4.85], "O29": [2.54, 2.8, 7.56], "O30": [9.46, 2.97, 2.76], "O31": [3.2, 11.35, 3.69], "O32": [6.92, 0.56, 2.13], "O33": [2.06, 4.56, 9.42], "O34": [8.93, 7.74, 4.4], "O35": [6.54, 7.03, 8.44], "O36": [5.43, 2.13, 3.46], "O37": [8.08, 1.61, 4.38], "O38": [3.67, 5.8, 7.96], "O39": [4.35, 5.2, 1.32], "O40": [0.36, 2.37, 2.86], "O41": [11.3, 8.68, 9.73], "O42": [5.16, 6.63, 6.15], "O43": [5.59, 2.44, 9.02], "O44": [0.9, 9.08, 7.18], "O45": [1.57, 0.88, 11.17], "O46": [10.46, 4.46, 9.43], "O47": [3.73, 4.32, 5.83], "O48": [0.88, 5.04, 4.41], "O49": [5.04, 1.81, 0.3], "O50": [1.63, 2.74, 5.1], "O51": [3.3, 9.46, 11.58], "O52": [7.85, 8.63, 2.26], "O53": [4.09, 7.69, 2.33], "O54": [0.49, 4.34, 7.08], "O55": [3.92, 1.74, 5.64], "O56": [10.64, 1.11, 10.55], "O57": [4.25, 10.2, 7.05], "O58": [8.82, 10.91, 9.17], "O59": [4.41, 8.71, 4.84], "O60": [7.68, 6.39, 6.2], "O61": [1.29, 9.88, 2.48], "O62": [11.31, 11.01, 8.44], "O63": [7.36, 8.97, 9.81], "O64": [6.49, 8.84, 6.5], "O65": [10.79, 8.93, 5.56], "O66": [0.68, 2.49, 9.22], "O67": [7.64, 2.49, 0.63], "O68": [10.43, 9.51, 2.14], "O69": [8.31, 6.04, 2.57], "O70": [6.32, 7.25, 3.83], "Si71": [7.95, 4.17, 11.35], "Si72": [6.58, 1.28, 0.72], "Si73": [6.5, 7.27, 6.83], "Si74": [11.42, 4.7, 5.72], "Si75": [4.72, 7.48, 3.86], "Si76": [5.26, 1.36, 10.18], "Si77": [3.51, 6.12, 2.35], "Si78": [9.15, 8.89, 1.35], "Si79": [1.83, 10.48, 3.87], "Si80": [2.94, 2.93, 6.01], "Si81": [4.4, 1.12, 4.25], "Si82": [6.09, 8.05, 9.62], "Si83": [3.78, 10.1, 8.61], "Si84": [0.57, 9.61, 8.66], "Si85": [5.26, 9.67, 5.84], "Si86": [7.92, 10.36, 10.37], "Si87": [3.96, 8.17, 10.79], "Si88": [9.54, 5.86, 1.53], "Si89": [7.63, 4.78, 6.4], "Si90": [11.87, 8.76, 2.27], "Si91": [5.44, 5.73, 11.47], "Si92": [0.53, 9.64, 5.71], "Si93": [7.81, 7.39, 3.3], "Si94": [6.11, 3.98, 9.0], "Si95": [10.92, 4.71, 10.96], "Si96": [0.54, 5.82, 3.02], "Si97": [-0.7, 3.27, 1.98], "Si98": [10.08, 0.9, 9.03], "Si99": [10.47, 7.53, 4.8], "Si100": [3.39, 5.48, 9.53], "Si101": [2.67, 10.72, 10.69], "Si102": [0.36, 1.9, 10.71], "Si103": [11.21, 7.77, 11.09], "Si104": [0.3, 2.05, 4.48], "Si105": [6.72, 1.08, 3.67], "Si106": [1.36, 3.61, 8.29], "Si107": [9.04, 2.97, 4.35], "Si108": [9.17, 3.78, 8.72], "Si109": [1.47, 6.44, 0.34], "Si110": [4.63, 5.24, 6.79], "H111": [3.0, 7.65, 6.58]}}, "gap_in_hse06_ev": 5.61, "gap_in_r2scan_ev": 4.63, "levels": [{"charges": "+1/0", "above_valence_edge_in_hse06_ev": 3.75, "below_conduction_edge_in_hse06_ev": 1.85, "above_valence_edge_in_r2scan_ev": 2.96, "notes_on_hse06": ["Here a carrier lies mainly on the film's atoms beyond the defect's first neighbours at charge 0, in a trap that the film has anyway or that the defect made."]}, {"charges": "0/−1", "above_valence_edge_in_hse06_ev": 1.74, "below_conduction_edge_in_hse06_ev": 3.86, "above_valence_edge_in_r2scan_ev": 1.07, "notes_on_hse06": ["Here a carrier lies mainly on the film's atoms beyond the defect's first neighbours at charge 0, in a trap that the film has anyway or that the defect made."]}, {"charges": "+1/−1", "above_valence_edge_in_hse06_ev": 2.75, "below_conduction_edge_in_hse06_ev": 2.86, "above_valence_edge_in_r2scan_ev": 2.02}], "states_in_hse06": [{"charge": "+1", "unpaired_electrons": 0, "carriers": "on or beside the defect", "lowest_of_the_charges_tried_at_fermi_levels": "below 2.75 eV", "formation_energy_in_hse06_ev": -2.09, "formation_energy_in_r2scan_ev": -1.36, "correction_included_in_hse06_ev": 0.38, "bonds_of_the_added_H": "O at 1.03, O at 1.42 Å", "other_minima": [{"uncorrected_energy_over_this_in_hse06_ev": 0.14, "unpaired_electrons": 0}], "unpaired_electrons_tried_in_either_method": [0], "starts": {"HSE06": 2, "r²SCAN": 22}, "largest_force_ev_per_angstrom": 0.041, "relaxed_positions_of_atoms_that_moved_over_0.15_angstrom": {"H111": [3.78, 5.23, 4.62]}}, {"charge": "0", "unpaired_electrons": 1, "carriers": "some trapped elsewhere in the film", "formation_energy_in_hse06_ev": 1.66, "formation_energy_in_r2scan_ev": 1.6, "bonds_of_the_added_H": "Si at 1.46 Å", "atoms_with_most_spin": [{"atom": "N20", "spin": 0.88, "from_the_added_atom_angstrom": 5.6, "bonds": "Si at 1.73, Si at 1.74 Å"}], "other_minima": [{"uncorrected_energy_over_this_in_hse06_ev": 0.62, "unpaired_electrons": 1, "carriers": "on or beside the defect"}], "unpaired_electrons_tried_in_either_method": [1], "starts": {"HSE06": 3, "r²SCAN": 24}, "largest_force_ev_per_angstrom": 0.027, "relaxed_positions_of_atoms_that_moved_over_0.15_angstrom": {"N13": [0.69, 0.38, 4.67], "N20": [10.29, 2.33, 5.3], "O22": [7.98, 3.86, 5.03], "O27": [10.94, 6.68, 5.99], "O31": [3.21, 11.29, 3.55], "O32": [6.71, 0.45, 2.02], "O33": [2.21, 4.46, 9.64], "O37": [7.94, 1.41, 4.18], "O40": [0.36, 2.53, 2.99], "O48": [0.97, 5.29, 4.51], "O50": [1.39, 2.88, 5.32], "O54": [0.75, 4.67, 7.29], "O55": [3.68, 1.7, 5.55], "O65": [10.74, 9.27, 5.39], "Si74": [12.37, 5.88, 6.2], "Si99": [10.53, 7.77, 4.84], "Si105": [6.55, 0.95, 3.55], "Si106": [1.47, 3.69, 8.42], "Si107": [8.91, 2.71, 4.32], "H111": [1.8, 6.73, 6.42]}}, {"charge": "−1", "unpaired_electrons": 0, "lowest_of_the_charges_tried_at_fermi_levels": "above 2.75 eV", "formation_energy_in_hse06_ev": 3.4, "formation_energy_in_r2scan_ev": 2.68, "correction_included_in_hse06_ev": 0.3, "bonds_of_the_added_H": "Si at 1.46 Å", "unpaired_electrons_tried_in_either_method": [0], "starts": {"HSE06": 1, "r²SCAN": 17}, "largest_force_ev_per_angstrom": 0.02, "relaxed_positions_of_atoms_that_moved_over_0.15_angstrom": {"N13": [0.72, 0.4, 4.69], "N20": [10.33, 2.48, 5.29], "O22": [7.92, 3.85, 5.02], "O27": [10.94, 6.67, 5.98], "O31": [3.23, 11.28, 3.55], "O32": [6.71, 0.46, 2.02], "O33": [2.21, 4.45, 9.62], "O37": [7.96, 1.44, 4.18], "O40": [0.37, 2.48, 2.96], "O48": [0.99, 5.3, 4.5], "O50": [1.45, 2.87, 5.24], "O54": [0.74, 4.65, 7.28], "O55": [3.74, 1.7, 5.56], "O60": [7.62, 6.29, 6.1], "O65": [10.74, 9.28, 5.38], "Si74": [12.36, 5.86, 6.18], "Si99": [10.54, 7.78, 4.83], "Si104": [0.18, 2.05, 4.57], "Si105": [6.58, 0.99, 3.56], "Si106": [1.46, 3.67, 8.4], "Si107": [9.01, 2.71, 4.37], "H111": [1.78, 6.71, 6.42]}}], "notes_on_the_results": {"warnings": ["HSE06 often shares a hole between two O in silica, as at five of our six sites of Al there, where spin resonance finds it on one."]}}